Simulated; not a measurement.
{"formula": "Mn2RuSi", "space_group": "F-43m", "property": "surface energy and work function", "of": {"face": "(1 1 1)", "terminations": ["half a plane of Mn, with Si at 0.89 Å beneath it as cut", "half a plane of Mn, with Mn at 0.77 Å and Ru at 1.68 Å beneath it as cut"]}, "method": {"name": "r²SCAN on a slab", "program": "dft", "known_error": "In our r²SCAN tests on four faces of Fe and Ni, work functions were 0.25 to 1.0 eV too low, and Fe's mean surface energy matched measurement; other magnets' are untested."}, "notes": ["The surface stress is rough: in our test on one face of a metal, it went from 0.8 to 1.9 N/m with the mesh and the thickness.", "The moments are sizes, for each element's outermost atoms, however deep those lie. Each is within a sphere whose radius is about 0.4 of its atom's shortest bond, so a change in that bond at the face changes the value by that alone.", "The cut leaves half of one plane on each side, and a face that ends in a whole plane can have very different values.", "The cut breaks 33.6 Mn–Si (2.53 to 2.91 Å), 26.9 Mn–Ru (2.51 to 2.96 Å), 13.4 Mn–Mn (2.51 to 2.64 Å) and 6.7 Ru–Si (2.56 Å) bonds per nm², for the two new faces together.", "The slab's two sides differ, so its energy and stress are their means, and any pair of numbers is in the order of the terminations.", "The slab is bare and stoichiometric. A learned potential (PET-OMat) chose its cut and starting positions, from which r²SCAN relaxed it, with its middle held. A reconstruction may have been missed, and no other thickness was tried.", "The remaining notes are on the crystal's structure and ground state.", "r²SCAN can give a metal moments that are too large, or that the real one lacks, and can choose the wrong order.", "r²SCAN's large moments on Mn made several metals' volumes over 5% too large in our tests."], "caution": "Some of these results are doubtful; see the notes after them.", "values": {"mean_surface_energy_J_per_m2": 1.82, "work_function_eV": [3.71, 3.9], "mean_tensile_surface_stress_averaged_over_directions_N_per_m": 1.9, "outer_atoms_move_out_from_slab_middle_A": [{"Mn": -0.22}, {"Mn": -0.08}], "moment_within_spheres_of_topmost_atoms_μB": [{"Mn": 4.06}, {"Mn": 4.01}], "their_moment_within_spheres_in_the_crystal_μB": [{"Mn": 2.94}, {"Mn": 2.94}]}, "structure": {"cell": {"a": 5.879}, "sites": [["Mn", "4a", 0, 0, 0], ["Mn", "4c", 0.25, 0.25, 0.25], ["Ru", "4b", 0.5, 0.5, 0.5], ["Si", "4d", 0.75, 0.75, 0.75]], "relaxed_in": "r²SCAN", "starting_structure": "a calculated one from the Materials Project", "slab": {"atoms": 32, "thickness_A": 13.7, "surface_cell": {"a": 4.14, "b": 7.18, "gamma": 90.0}}}, "ground_state": {"method": "r²SCAN", "program": "dft", "energy_above_hull_meV_per_atom": 58, "magnetic_order": "antiferromagnetic"}, "notes_on_the_results": {"notes": ["The slab was started in the crystal's magnetic order, and no other was tried at the face. Some Mn atoms near a face lost over 1.5 μB. That may be real, but the run may also have settled in a higher state, which would make its values false.", "Another cut of this face gives 1.76 J/m², as the mean of its two sides.", "The remaining notes are on the crystal's structure and ground state.", "In its magnetic order, a distortion strains the crystal by up to 0.6% and shifts atoms by up to 0.05 Å, which is averaged out in the structure that is given."]}, "run_times": {"this_property": ["The learned potential PET-OMat, first guess at the structure, which DFT may not use (8 atoms): 8 s on 4 vCPUs (Intel Xeon).", "The learned potential PET-OMat, screening and relaxations of candidate slabs, 3 runs (at most 96 atoms): from 19 s (1 face) to 49 s (7 faces) on 16 vCPUs (Intel Xeon), summing to 90 s.", "r²SCAN relaxation in a fixed cell, 4 runs (spin-polarised, cell with vacuum): from 55 s (16 atoms, 81 k-points, 7 steps) to 4.6 min (32 atoms, 54 k-points, 8 steps) on 16 vCPUs (AMD EPYC), summing to 9.8 min.", "r²SCAN single point, 8 runs (spin-polarised): from 39 s (8 atoms, 2,048 k-points) to 3.9 min (40 atoms, 64 k-points, cell with vacuum) on 16 vCPUs (AMD EPYC), summing to 15 min.", "Together these used 7.1 vCPU-hours.", "These runs were for 4 cuts of its faces together."]}}